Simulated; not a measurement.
{"formula": "Mn4Rh5Zn", "space_group": "P4/mmm", "property": "magnetic moments under pressure", "method": {"name": "r²SCAN, from cells of slightly less and more volume with the shape and atoms relaxed, at 0 K", "program": "dft", "known_error": "In our tests of r²SCAN on three strongly magnetic metals, the net moment's fall with pressure was within 12% of the measured one in two of them, but three times too small in YFe₂, and in 29 crystals whose d ln m/d ln V was 1 or more, another meta-GGA found no magnetic order in half, and typically differed by a factor of two in the rest."}, "notes": ["r²SCAN can give V, Cr or Mn moments that are too large, or that the real metal lacks, and may then make it far too soft. In one test, on ten metals in which a third or more of the atoms were of those elements and had at least 1 μB, three bulk moduli were 24 to 43% below the measured ones, and the rest within 18%.", "The remaining notes are on the crystal's structure and ground state.", "r²SCAN can give a metal moments that are too large, or that the real one lacks, and can choose the wrong order.", "r²SCAN's large moments on Mn made several metals' volumes over 5% too large in our tests."], "values": {"log_moment_slope_with_log_volume": 0.41, "hydrostatic_bulk_modulus_GPa": 183}, "structure": {"cell": {"a": 3.028, "c": 14.973}, "sites": [["Mn", "2g", 0, 0, 0.1009], ["Mn", "2g", 0, 0, 0.3022], ["Rh", "1c", 0.5, 0.5, 0], ["Rh", "2h", 0.5, 0.5, 0.2008], ["Rh", "2h", 0.5, 0.5, 0.4015], ["Zn", "1b", 0, 0, 0.5]], "relaxed_in": "r²SCAN", "starting_structure": "a calculated one from the Alexandria database"}, "ground_state": {"method": "r²SCAN", "program": "dft", "energy_above_hull_meV_per_atom": 3, "magnetic_order": "antiferromagnetic"}, "notes_on_the_results": {"notes": ["With 2% less and more volume (steps of 0.02 in ln V), and the shape and atoms relaxed, in the same magnetic order, the pressure changes by +3.87 and −3.44 GPa, which is a bulk modulus of 183 GPa. Each 1% of volume changes a by 0.32% and c by 0.37%.", "The integral of the spin density's size, which is 1.78 μB per atom, changes by −0.78% when squeezed and by +0.86% when stretched, so d ln m/d ln V is 0.41."]}, "run_times": {"this_property": ["r²SCAN relaxation in a fixed cell, 5 runs (20 atoms, 324 k-points, spin-polarised): from 21 s (1 step) to 1.7 min (3 steps) on 16 vCPUs, summing to 3.8 min."]}}